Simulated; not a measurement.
{"material": "amorphous Hf₈₅Al₁₅ oxynitride with 22% N", "nominal_atomic_percent": {"Al": 5.49, "Hf": 31.09, "N": 13.95, "O": 49.47}, "how_its_cells_were_made": "The learned potential PET-MAD-S 1.6 cooled 6 melts of about 99 atoms (starting temperature 4200 to 4500 K) at 92 to 300 K/ps, with its pressure corrected to DFT's, to 45% of their starting temperature, and then to 300 K in a few ps. VASP, in r²SCAN+rVV10 without spin, then relaxed each glass's atoms and volume at 0 K. Springs kept the hot anions from pairing. So fast a quench leaves more disorder than a real glass has, and the composition may really crystallise or unmix.", "cell": "Number 1 of 6. One cell's values scatter about the glass's.", "atoms_in_the_cell": {"Al": 6, "Hf": 31, "N": 14, "O": 50}, "structure": {"method": "A learned potential's quench, last relaxed in r²SCAN+rVV10 by our DFT code.", "cubic_cell_side_angstrom": 10.683, "positions_angstrom": {"Al": [[4.13, 2.84, 5.82], [7.01, 0.97, 1.42], [1.89, 3.13, 8.8], [5.75, 10.6, 6.09], [9.83, 2.68, 7.01], [3.96, 0.74, 7.94]], "Hf": [[1.07, 4.79, 1.15], [2.87, 1.6, 0.54], [7.19, 4.73, 7.35], [8.42, 4.5, 1.37], [10.22, 1.64, 0.93], [5.31, 3.72, 0.28], [7.47, 2.08, 9.21], [6.53, 5.15, 3.88], [1.99, 9.21, 1.13], [4.66, 0.63, 3.01], [8.15, 9.82, 9.56], [9.82, 7.33, 1.67], [9.93, 4.82, 9.2], [1.63, 7.55, 9.15], [10.67, 9.31, 4.16], [5.9, 7.41, 5.99], [9.33, 6.97, 6.74], [8.25, 1.77, 3.93], [4.07, 6.79, 1.05], [1.6, 4.95, 6.32], [9.89, 4.41, 4.24], [2.78, 9.59, 6.04], [3.23, 7.1, 4.14], [7.38, 6.91, 10.19], [8.6, 10.32, 6.37], [4.03, 4.9, 8.38], [6.89, 8.2, 2.76], [1.27, 1.85, 3.73], [0.66, 10.64, 8.45], [4.98, 9.63, 10.64], [3.64, 3.85, 2.97]], "N": [[9.97, 3.59, 0.33], [7.52, 5.89, 5.62], [8.12, 6.14, 8.36], [10.47, 5.72, 5.71], [6.97, 9.04, 6.1], [3.62, 10.52, 1.41], [1.89, 3.04, 2.01], [8.63, 3.4, 8.23], [10.28, 5.44, 2.46], [4.45, 2.41, 1.63], [7.99, 3.87, 3.28], [5.53, 7.13, 3.92], [3.39, 8.21, 10.36], [3.05, 3.54, 7.18]], "O": [[2.3, 0.63, 7.34], [6.88, 5.07, 0.09], [1.14, 0.55, 1.58], [9.79, 8.67, 5.8], [7.44, 0.48, 8.02], [0.92, 9.42, 10.06], [1.56, 0.01, 4.58], [4.97, 1.58, 6.71], [6.13, 10.02, 2.04], [4.06, 0.53, 9.66], [7.18, 0.85, 5.42], [6.43, 1.56, 3.03], [10.17, 2.43, 3.05], [2.77, 5.56, 2.16], [7.73, 6.41, 2.23], [8.66, 0.84, 1.95], [1.26, 1.65, 9.68], [1.36, 4.64, 9.78], [9.22, 6.07, 0.05], [5.45, 5.85, 7.41], [9.56, 0.27, 4.58], [3.48, 3.13, 9.83], [6.51, 8.61, 9.35], [5.22, 4.9, 2.11], [9.47, 9.36, 8.17], [8.97, 2.99, 5.53], [2.82, 5.23, 4.73], [5.84, 7.71, 0.97], [9.26, 0.87, 9.99], [8.53, 8.47, 0.38], [10.68, 6.59, 8.32], [10.15, 0.98, 7.16], [4.49, 10.33, 4.74], [2.59, 6.17, 7.82], [7.15, 2.65, 0.56], [1.69, 8.19, 4.81], [0.48, 3.64, 7.7], [1.58, 8.92, 7.61], [6.65, 0.35, 10.48], [4.51, 9.89, 7.27], [3.9, 7.82, 5.89], [0.5, 8.67, 2.34], [3.2, 8.08, 2.4], [8.86, 8.48, 3.2], [1.0, 6.98, 0.46], [4.34, 5.46, 10.28], [5.95, 3.47, 8.81], [3.36, 2.16, 4.27], [0.93, 3.37, 5.0], [5.17, 3.92, 4.79]]}}, "density": {"method": "The volume that VASP's r²SCAN+rVV10 gave after the learned potential's quench.", "known_error": "It was 4% from the measured density (root mean square) in 45 oxide glasses and dense films.", "g_per_cm3": 9.11}, "thermal_conductivity": {"method": "Calculated by the harmonic theory of Allen and Feldman, in r²SCAN+rVV10 without spin, by our plane-wave PAW DFT code. That relaxed the cell's atoms again at its volume, to 0.003 eV/Å, and found its force constants by perturbation theory, at 500 eV and Γ. They were interpolated to 4×4×4 wavevectors, with the long-ranged forces of the Born charges. A mode's diffusivity sums its couplings to the others by the heat flux, and we gave that sum's delta function a Gaussian's standard deviation of 1.2 meV, which is four spacings of the lower half of the modes. The modes have Bose–Einstein statistics, and the structure is frozen at every temperature. Anharmonicity, the long free paths of sound waves, any electrons' heat and a film's interfaces are left out.", "known_error": "It usually reads low, and it failed its check on films. For about 55 bulk oxide glasses at room temperature, it gave a median 0.8 of the measured value, and 0.65 to 1.1 for eight in ten. About a quarter of those were measured as diffusivities, which we multiplied by our own heat capacities. For 19 oxide and nitride films the median was 0.8 too, but that range was 0.5 to 1.6, and it predicted the changes between one laboratory's films no better than assuming none. In–Zn and In–Ga–Zn oxides read 0.45 to 0.75, and no oxide of Hf or Zr could be checked. Other temperatures are nearly unchecked, and the cold values can be much lower still, as Si₃N₄'s was at 100 K.", "at_300_k_w_per_m_k": 0.826, "along_x_y_and_z_at_300_k_w_per_m_k": [0.83, 0.841, 0.809], "by_temperature_w_per_m_k": {"100 K": 0.393, "150 K": 0.548, "200 K": 0.669, "250 K": 0.76, "300 K": 0.826, "400 K": 0.911, "500 K": 0.959, "600 K": 0.988}}, "dielectric_response": {"method": "Perturbation theory in r²SCAN+rVV10 by our DFT code, on a shifted 2×2×2 mesh, with the ions' part from the harmonic modes at Γ. One soft mode can dominate that part in a cell.", "known_error": "These weren't themselves checked against measurements. In 356 oxide cells both constants were a median 2% above those of a method in VASP, whose static constant erred by about 25% against measured oxides. That one was 1.6 to 1.8 times too high for five of nine films with much La or Zr, and only 0.4 to 0.6 of the four highest measured constants, those of Nb₂O₅, SrTa₂O₆, LaLuO₃ and a bismuth borate.", "electronic_dielectric_constant": 4.89, "static_dielectric_constant": 20.9, "mean_born_charges_e": {"Al": 3.04, "Hf": 4.87, "N": -3.1, "O": -2.52}}, "notes_on_the_results": {"remarks": ["1 of the 6 melts showed Bragg peaks at first, and ended amorphous only when cooled again, faster."]}, "run_times": ["r²SCAN+rVV10 relaxation, perturbation theory with a field and Allen–Feldman sums in our DFT code (101 atoms): 886 s on 16 vCPUs (AMD EPYC)."]}